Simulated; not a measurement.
{"formula": "Cu2ZrSe2S", "space_group": "C2/m", "property": "band gap under pressure", "method": {"name": "r²SCAN, from cells of slightly less and more volume with the shape and atoms relaxed, at 0 K", "program": "dft", "known_error": "In our tests of r²SCAN on nine mostly stiff crystals without moments, the gap's dE/d ln V was on average 1.0 eV from the measured one and its dE/dP 7 meV per GPa, though a soft crystal's error per GPa can be many times that."}, "notes": ["The remaining notes are on the crystal's structure and ground state.", "r²SCAN puts Cu's and Ag's filled d levels too high, so such a compound's gap is typically 0.6 to 1.1 eV too narrow, and can close."], "caution": "Some of these results are doubtful; see the notes after them.", "values": {"gap_slope_with_pressure_meV_per_GPa": -43.0, "gap_slope_with_log_volume_eV": 2.16, "least_direct_gap_slope_with_log_volume_eV": 0.69, "hydrostatic_bulk_modulus_GPa": 50.3}, "structure": {"cell": {"a": 18.924, "b": 3.849, "c": 6.81, "beta": 96.5}, "sites": [["Cu", "4i", 0.0419, 0, 0.1677], ["Cu", "4i", 0.2906, 0, 0.5628], ["Zr", "4i", 0.3558, 0, 0.9564], ["Se", "4i", 0.2459, 0, 0.2183], ["Se", "4i", 0.4182, 0, 0.6383], ["S", "4i", 0.083, 0, 0.8566]], "relaxed_in": "r²SCAN", "starting_structure": "a calculated one from the Open Quantum Materials Database"}, "ground_state": {"method": "r²SCAN", "program": "dft", "energy_above_hull_meV_per_atom": 0, "band_gap_eV": 0.65, "magnetic_order": "none"}, "notes_on_the_results": {"notes": ["With 2% less and more volume (steps of 0.02 in ln V), and the shape and atoms relaxed, the pressure changes by +1.07 and −0.94 GPa, which is a bulk modulus of 50.3 GPa. Each 1% of volume changes a by 0.25%, b by 0.21% and c by 0.58%, and the angles too.", "The r²SCAN gap changes by −42 meV when squeezed and by +44 meV when stretched, so dE/d ln V is 2.16 eV and dE/dP is −43.0 meV per GPa.", "The least direct gap changes by −12 meV when squeezed and by +15 meV when stretched, so its dE/d ln V is 0.69 eV and its dE/dP is −13.7 meV per GPa.", "A slope of under 1 eV in the volume is within the method's error, so even its sign is unsure."]}, "run_times": {"this_property": ["r²SCAN relaxation in a fixed cell, 7 runs (12 atoms, 160 k-points): from 16 s (3 steps) to 32 s (6 steps) on 16 vCPUs (AMD EPYC), summing to 2.7 min.", "r²SCAN single point with band energies, 3 runs (12 atoms, 135 k-points, bands at 47 k-points): 10 to 14 s each on 16 vCPUs (AMD EPYC), summing to 35 s.", "Together these used 53 vCPU-minutes."]}}